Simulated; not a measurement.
{"formula": "SrAg2Sn2", "space_group": "I4/mmm", "property": "relaxed structure and formation energy", "method": {"name": "r²SCAN", "program": "dft", "known_error": "On alloys and other crystals with few anions or none in our tests, it missed measured formation enthalpies by 0.05 eV per atom and volumes by 1.5% on average. Its competing phases and elements may have used any of our builds. Put on one zero, their energies agreed within 0.13 meV per atom in nine of ten, but about one magnetic run in fifty ended in another state."}, "notes": ["The values with spin–orbit coupling rest on a further run, with no atom moved. All the others leave it out.", "The hull is built from a list of measured and predicted phases of these elements, in the same method. Most of those were relaxed by a learned potential and then loosely by DFT, which in a few left the potential's cell as it was.", "In our tests the cohesive energies of 22 transition metals missed by 0.4 eV per atom on average, and a compound carries its elements' errors in proportion.", "The states at the Fermi level are averaged over about 0.1 eV.", "A crystal with this formula and space group has been made, but this one began from another, predicted structure, and needn't have the same arrangement of atoms.", "The formation energy is relative to fcc Sr (ferromagnetic in r²SCAN, unlike the real metal; the moments lower that metal by about 8 meV per Sr atom), fcc Ag and grey Sn.", "r²SCAN puts grey tin, the reference for Sn, about 0.1 eV per atom too far below white tin, the metal (against the real difference in Mehl et al., arXiv:2010.07168). So a metal's formation energy can be about 0.1 eV too high for each Sn atom, as our fit to measured intermetallics also finds, with a wide scatter. That changes its energy above the hull only where elemental Sn is a competing phase."], "values": {"formation_energy_eV_per_atom": -0.286, "energy_above_hull_meV_per_atom": 95, "cohesive_energy_eV_per_atom": 3.1, "band_gap_eV": 0.0, "states_at_fermi_level_per_eV_per_atom": 0.4, "unenhanced_sommerfeld_coefficient_mJ_per_K2_per_mol_of_atoms": 0.94, "density_g_per_cm3": 6.96, "volume_Å3_per_atom": 25.82, "magnetic_order": "none", "formation_energy_with_spin_orbit_eV_per_atom": -0.285, "band_gap_with_spin_orbit_eV": 0.0, "states_at_fermi_level_with_spin_orbit_per_eV_per_atom": 0.4, "dimensions_of_bonding": 3, "is_polar": false, "nearest_neighbours_Å": {"Ag–Ag": 2.7, "Ag–Sn": 2.85, "Sr–Ag": 3.54}, "neighbours": {"Sr": "8 Ag at 3.54 Å and 8 Sn at 3.80 Å", "Ag": "1 Ag at 2.70 Å, 4 Sn at 2.85 Å and 4 Sr at 3.54 Å", "Sn": "4 Ag at 2.85 Å, 4 Sn at 3.27 Å and 4 Sr at 3.80 Å [distorted cuboctahedron]"}, "lowest_mixture_of_other_formulas": [{"formula": "SrAgSn2", "space_group": "Cmcm", "share_of_atoms": 0.8, "formation_energy_eV_per_atom": -0.459, "structure_is_by_analogy": true}, {"formula": "Ag", "share_of_atoms": 0.2}], "energy_above_that_mixture_meV_per_atom": 81}, "measured": ["Measured: volume 25.58 Å³/atom (diffraction)."], "structure": {"cell": {"a": 4.625, "c": 12.071}, "sites": [["Sr", "2a", 0, 0, 0], ["Ag", "4e", 0, 0, 0.3884], ["Sn", "4d", 0, 0.5, 0.25]], "relaxed_in": "r²SCAN", "before_relaxation": {"source": "a calculated one from the Alexandria database", "space_group": "I4/mmm", "cell": {"a": 4.622, "c": 12.376}, "sites": [["Sr", "2a", 0, 0, 0], ["Ag", "4e", 0, 0, 0.3901], ["Sn", "4d", 0, 0.5, 0.25]]}}, "notes_on_the_results": {"notes": ["DFT reaches this structure both by itself and after a learned potential has taken the relaxation's first steps. No distortion of lower symmetry was looked for, except any that an order of spins or orbitals brings, so the crystal may be unstable against one.", "The crystal lies 95 meV per atom above another structure of this formula, a measured one (COD 7209363) in space group I4/mmm too but with its atoms arranged differently. That structure has a formation energy of −0.381 eV per atom and 25.7 Å³ per atom, and is listed with 5 atoms in its primitive cell. On its own mesh of k-points, that structure's gap is zero in r²SCAN.", "No lower state came from starting with parallel spins."]}, "run_times": {"relaxation_and_ground_state": ["The learned potential PET-MAD, first guess at the structure, which DFT may not use (5 atoms): 13 s on 4 vCPUs (AMD EPYC).", "r²SCAN single point, 6 runs (5 atoms): from 5 s (243 k-points, light settings) to 9 s (800 k-points) on 4 vCPUs (AMD EPYC), summing to 39 s.", "r²SCAN relaxation, 5 runs (5 atoms): from 6 s (128 k-points, 2 steps) to 18 s (288 k-points, 10 steps) on 4 vCPUs (AMD EPYC), summing to 57 s.", "r²SCAN single point with band energies (5 atoms, 400 k-points, bands at 153 k-points): 11 s on 4 vCPUs (AMD EPYC).", "r²SCAN single point with density of states (5 atoms, 147 k-points, 1,176-point k-mesh for the density of states): 9 s on 4 vCPUs (AMD EPYC).", "r²SCAN+SOC single point with density of states (5 atoms, 147 k-points, 1,176-point k-mesh for the density of states): 10 s on 16 vCPUs (AMD EPYC).", "Together these used 11 vCPU-minutes."]}}